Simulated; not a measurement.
{"formula": "Ba2MgSi2O7", "space_group": "P-42_1m", "property": "dielectric response", "method": {"name": "r²SCAN perturbation theory, at 0 K", "program": "dft", "known_error": "In our tests against measurements, in r²SCAN, electronic permittivities of main-group and closed-shell compounds were typically 4% too high (65 crystals), and static ones under 20 were 4% off (85, mostly measured at room temperature)."}, "notes": ["The indices and the reflectance, at normal incidence, hold well below the gap and above the vibrations, and the polarisability is by Clausius and Mossotti's relation. A single permittivity is a mean over directions, and the single index and the reflectance follow from the mean electronic permittivity. The principal indices are listed lowest first, and the birefringence is their spread.", "Tensors have x along a and y in the plane of a and b, and a Born tensor is that of the atom at its site's listed position, with a row for each direction of the field. An element's sites are numbered in the structure's order.", "The listed frequencies are harmonic, at Γ and transverse, with each degenerate set given once. Stability away from Γ wasn't calculated.", "The static permittivity is for a cell that keeps its shape, so it leaves out any part from a piezoelectric strain.", "The remaining notes are on the crystal's structure and ground state.", "The gap in r²SCAN is typically 20 to 30% too narrow, by our tests."], "structure": {"cell": {"a": 8.214, "c": 5.424}, "sites": [["Ba", "4e", 0.1648, 0.6648, 0.4899], ["Mg", "2a", 0, 0, 0], ["Si", "4e", 0.3629, 0.8629, 0.0448], ["O", "2c", 0, 0.5, 0.8616], ["O", "4e", 0.3593, 0.8593, 0.7487], ["O", "8f", 0.0778, 0.1944, 0.8226]], "relaxed_in": "r²SCAN", "starting_structure": "a calculated one from the Materials Project"}, "values": {"static_permittivity": 7.83, "electronic_permittivity": 2.82, "ionic_permittivity": 5.01, "refractive_index": 1.68, "principal_refractive_indices": [1.669, 1.669, 1.699], "birefringence": 0.03, "reflectance_below_the_gap": 0.064, "electronic_polarisability_Å3_per_formula_unit": 16.5, "static_permittivity_tensor": [[8.04, 0, 0], [0, 8.04, 0], [0, 0, 7.42]], "electronic_permittivity_tensor": [[2.79, 0, 0], [0, 2.79, 0], [0, 0, 2.89]], "born_charges_e": [{"site": "Ba", "mean": 2.61, "tensor": [[2.52, 0.38, -0.12], [0.38, 2.52, -0.12], [-0.02, -0.02, 2.77]]}, {"site": "Mg", "mean": 2.0, "tensor": [[2.21, -0.01, 0], [0.01, 2.21, 0], [0, 0, 1.59]]}, {"site": "Si", "mean": 2.92, "tensor": [[2.78, 0.12, 0.02], [0.12, 2.78, 0.02], [-0.04, -0.04, 3.19]]}, {"site": "O1", "mean": -1.97, "tensor": [[-2.11, 0.81, 0], [0.81, -2.11, 0], [0, 0, -1.68]]}, {"site": "O2", "mean": -1.9, "tensor": [[-1.61, -0.16, -0.08], [-0.16, -1.61, -0.08], [-0.03, -0.03, -2.46]]}, {"site": "O3", "mean": -1.82, "tensor": [[-1.71, -0.08, 0.05], [-0.17, -2.03, -0.2], [0.03, -0.14, -1.73]]}], "infrared_active_frequencies_cm-1": [82, 108, 128, 146, 154, 179, 190, 194, 223, 250, 290, 317, 342, 359, 375, 444, 466, 482, 540, 568, 577, 648, 823, 889, 903, 956, 969, 983], "permittivity_that_each_adds": [0.08, 0.15, 1.25, 0.35, 0.01, 0.72, 0.64, 0.22, 0.05, 0.09, 0.05, 0.0, 0.03, 0.0, 0.27, 0.44, 0.02, 0.05, 0.01, 0.01, 0.11, 0.01, 0.09, 0.0, 0.14, 0.02, 0.16, 0.03], "other_optical_frequencies_cm-1": [64, 93, 103, 116, 146, 153, 196, 201, 230, 246, 284, 298, 414, 442, 453, 454, 455, 567, 630, 888, 896, 959, 973], "highest_polar_longitudinal_frequency_cm-1": 1054}, "measured": ["Measured on Ba2MgSi2O7 (phase not stated): static permittivity 7 (ceramic, at microwave frequency).", "Measured on Ba2MgSi2O7 (phase not stated): static permittivity 7.2 (ceramic, at microwave frequency)."], "ground_state": {"method": "r²SCAN", "program": "dft", "energy_above_hull_meV_per_atom": 0, "magnetic_order": "none"}, "notes_on_the_results": {"notes": ["Of the 5.01 that the ions add to the mean permittivity, 1.25 comes from the vibration at 128 cm⁻¹ (kinetic energy 47% O, 28% Ba, 14% Si and 11% Mg), 0.72 from that at 179 cm⁻¹ (52% Ba and 32% O) and 0.64 from that at 190 cm⁻¹ (82% O). The lowest vibration that adds 0.1 or more is at 108 cm⁻¹ (87% Ba), and adds 0.15. The polar vibrations' mean frequency, weighted by what each adds and taken over inverse squares, is 175 cm⁻¹. That leaves out those under 108 cm⁻¹, which together add only 0.08.", "The lowest optical vibration's kinetic energy is 96% Ba, and the highest one's 81% O and 19% Si."]}, "run_times": {"this_property": ["r²SCAN DFPT Γ-point phonons, permittivity and Born charges with their ground state (24 atoms, 24 k-points, further k-points of its own for the field's response): 50 s on 16 vCPUs (AMD EPYC)."]}}